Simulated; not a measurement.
{"formula": "Tl4Nd3DyS8", "space_group": "R-3m", "property": "effective masses", "method": {"name": "r²SCAN+rVV10 without spin–orbit coupling or phonons, as the bare bands' conductivity masses, averaged over each edge's carriers at 300 K", "program": "Our DFT code and BoltzTraP2 26.3.1", "known_error": "We have no test with 4f electrons in the core, and in our tests against HSE06 with spin–orbit coupling, r²SCAN's mean masses were 8% off for the electrons of 12 semiconductors and 13% off for the holes of nine, which were mostly too light."}, "notes": ["A carrier's mass is the harmonic mean over directions.", "The distance to the next band is the least at one k-point, among the states within 0.1 eV of the edge.", "Real 4f levels, which are left out, can lie within the gap, and then take the place of a band edge.", "The calculated cell is nearly 4 copies of a smaller one. That folds the bands, so the next band can be the same one, brought from another wavevector.", "The remaining notes are on the crystal's structure and ground state.", "Nd and Dy are calculated as trivalent, with their 4f electrons held in the core, so those moments and levels are left out. Their PAW files are pslibrary's, regenerated with an added f projector that was set by agreement with VASP.", "The gap in r²SCAN+rVV10 is typically 20 to 30% too narrow, by our tests.", "The ground state's values with spin–orbit coupling are our DFT code's without it, plus the changes that VASP finds in r²SCAN, since our DFT code can't add it with our PAW files that hold 4f electrons in the core."], "structure": {"cell": {"a": 8.21, "c": 22.313}, "sites": [["Tl", "3a", 0, 0, 0], ["Tl", "9e", 0.5, 0, 0], ["Nd", "9d", 0.5, 0, 0.5], ["Dy", "3b", 0, 0, 0.5], ["S", "6c", 0, 0, 0.2362], ["S", "18h", 0.1625, 0.8375, 0.5682]], "relaxed_in": "r²SCAN+rVV10", "starting_structure": "a calculated one from the Alexandria database"}, "values": {"electron_mass_mₑ": 0.94, "electron_masses_by_direction_mₑ": {"in the ab plane": 0.66, "along c": 5.8}, "electron_density_of_states_mass_mₑ": 1.2, "effective_density_of_conduction_states_at_300_K_per_cm3": 3.3e+19, "distance_to_the_next_conduction_band_eV": 0.1, "hole_mass_mₑ": 0.36, "hole_masses_by_direction_mₑ": {"in the ab plane": 0.52, "along c": 0.22}, "hole_density_of_states_mass_mₑ": 0.38, "effective_density_of_valence_states_at_300_K_per_cm3": 5.8e+18, "distance_to_the_next_valence_band_eV": 0.61}, "ground_state": {"method": "r²SCAN+rVV10", "program": "our DFT code", "energy_above_hull_meV_per_atom": 4, "magnetic_order_without_4f_moments": "none"}, "run_times": {"this_property": ["Our DFT code, r²SCAN+rVV10 single point with band energies, 6 runs (16 atoms, 25 k-points): from 4 s (bands at 19 k-points) to 38 s (bands at 320 k-points) on 16 vCPUs, summing to 2.0 min.", "BoltzTraP2, band interpolation and Boltzmann transport (16 atoms, 6 bands, 370 irreducible k-points): 8 s on 4 vCPUs (Intel Xeon).", "Together these used 33 vCPU-minutes."]}}